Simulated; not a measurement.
{"material": "amorphous SiO₂/largely crystalline HfO₂ with an oxide layer of Tl, at 10.9×10¹⁴ cations/cm²", "family": "thinner and thicker dipole layers between amorphous silica and largely crystalline hafnia", "design": {"dopant": "Tl", "codopant": null, "share": 50, "cations": 12}, "added_cations_1e14_per_cm2": {"Tl": 10.88}, "method": "Learned potentials made this structure. NEP89 quenched the two films, and PET-MAD relaxed them, and then, with every mass set to 25 u, melted the middle of the stack at 5000 K, held it at 3200 K for 4.5 ps, cooled it to 1400 K in 9 ps and then to 100 K, and relaxed it. r²SCAN at 500 eV (PAW, Γ point, dipole correction) then relaxed it for up to 12 steps, towards 0.12 eV/Å. Atoms tagged 0 stayed where the potentials put them, and those tagged 2 moved as one body. The undoped stacks' and crystalline oxides' values were calculated beforehand in the DFT code, with the same PAW files. A threshold shift is the vacuum step of a blank, which is the same stack with a layer of HfO₂, less this stack's. The blank's layer has as many cations as this one. What HSE06 adds to the blank is taken from a blank with eight. No cell was tested for whether bonds still join the silica to the hafnia.", "check_against_measurements": "At this dose the method failed its check. With La, Al and Y, mean shifts from the blank were 0.37 V off, where predicting no shift gives 0.29, though the three came out in the measured order. From the stack with no layer, which wasn't the check's zero, they were 0.20 V off. The measured values were interpolated or scaled from other doses, and the other elements and quantities are unchecked at this one. No measured shift was compared for Tl.", "limits": "There is no silicon channel, gate metal or fixed charge, and the layer was put at the interface by hand. The potentials have no explicit long-range electrostatics. PET-MAD's energies favour large dipoles more than r²SCAN's do, so it probably exaggerates differences between layers. The slab's free faces can set its gap. The melt's height is fixed by an assumed volume for each oxide, which the added thickness mostly repeats.", "note": "This is one small glass. Its step scatters from glass to glass by 0.6 to 1.2 V, depending on the layer, so only the mean of many is a prediction. A state's shares are as the DFT code divides it among the atoms, and another division would give other shares.", "zero_of_the_shifts": "The blank only adds HfO₂ to HfO₂, which should shift nothing, yet its vacuum step lies 0.41 ± 0.05 V from that of the stack with no layer, for an unknown cause. So the zero of these shifts is unsure by about that much, and those from the blank were mostly more negative than the measured ones.", "threshold_shift_of_all_cells_V": {"mean": -1.462, "standard_error": 0.076, "cells": 119, "mean_from_the_stack_with_no_layer": -1.042}, "r2SCAN": {"vacuum_step_hafnia_less_silica_eV": -1.153, "slab_gap_eV": 3.066, "highest_filled_state_shares": {"Si": 0.01, "O": 0.51, "Hf": 0.02, "Tl": 0.45}, "lowest_empty_state_shares": {"Si": 0.01, "O": 0.26, "Hf": 0.02, "Tl": 0.72}, "threshold_shift_V": -1.075, "largest_force_left_eV_per_angstrom": 0.075, "dopants": {"Tl": {"effective_coordination_number": 2.97, "oxygen_bond_angstrom": 2.552, "share_of_its_oxygens_on_Si": 0.52, "share_of_its_oxygens_on_Hf": 0.48}}, "Si_O_Si_bridges": 46, "oxygens_on_one_Si": 5, "O_O_bonds": 0}, "structure_from_the_learned_potentials": {"cell_angstrom": [10.5, 10.5, 31.0], "elements": "Si O O O O O O Si O Si O O Si O Si Si O O O O O O O Si O Si Si Si O Si O O Si O Si O O O Si Si O O O O O O Si Si O O O O O O Si Si O O O O O Si Si O O O O Si O Si O Si O Hf Hf O Hf Hf Hf O O Hf Hf O O Hf Hf O Hf O O O O O O O Hf O Hf Hf O O O Hf O O O O O O Hf O O Hf O O O Hf O O O Hf O O O Hf O Hf O O O O O O O Hf Hf O Hf Hf O O O O O Tl O O Tl Tl Tl Tl O Tl Tl O Tl Tl Tl Tl O Tl", "tags": "000101010101000101100110101010011100000101101001111000110010110010111110122221212221221211212122211112212211221111111222222112211121212112212111111111111111111111", "positions_angstrom": [[4.192, 7.309, 6.557], [10.113, 2.678, 7.233], [5.676, 0.878, 5.435], [5.352, 4.161, 12.135], [7.445, 2.252, 6.94], [5.674, 6.811, 12.585], [2.158, 2.069, 6.711], [6.242, 8.196, 11.945], [2.629, 6.923, 6.329], [0.26, 2.527, 14.707], [1.363, 6.406, 8.658], [0.804, 4.995, 11.026], [7.486, 5.762, 8.891], [6.693, 7.176, 8.778], [5.198, 10.013, 6.254], [8.419, 0.329, 10.109], [8.448, 8.192, 6.69], [7.811, 7.864, 11.718], [2.596, 8.174, 13.436], [10.499, 6.681, 6.29], [5.989, 3.708, 5.567], [3.564, 2.921, 10.771], [1.945, 7.358, 10.985], [3.377, 1.341, 7.507], [9.596, 0.468, 11.237], [1.363, 6.176, 7.03], [10.428, 1.715, 11.912], [5.959, 2.256, 6.317], [7.404, 1.118, 13.657], [1.162, 3.162, 7.393], [6.44, 9.789, 7.275], [9.093, 5.594, 12.579], [0.86, 6.401, 10.201], [9.839, 3.205, 11.896], [8.837, 1.728, 7.538], [5.156, 6.067, 6.197], [8.263, 9.516, 9.093], [6.666, 4.734, 7.937], [5.213, 7.354, 9.395], [8.647, 6.514, 11.342], [4.788, 8.552, 5.651], [5.15, 1.451, 12.274], [4.78, 6.005, 10.216], [4.737, 2.256, 7.417], [7.065, 0.41, 10.97], [1.644, 3.34, 8.949], [6.424, 5.077, 6.343], [6.493, 0.56, 12.492], [0.29, 1.357, 13.482], [1.539, 2.328, 15.668], [7.715, 5.484, 10.449], [8.926, 6.031, 8.208], [8.643, 1.626, 9.145], [3.774, 10.405, 6.923], [4.34, 2.859, 12.213], [0.004, 4.709, 12.511], [4.245, 7.67, 8.154], [7.83, 5.786, 5.842], [5.366, 8.483, 10.566], [1.404, 4.589, 6.706], [0.435, 3.986, 13.961], [2.198, 6.901, 12.556], [8.938, 6.659, 6.697], [8.978, 0.225, 6.925], [9.389, 2.435, 15.535], [2.813, 1.052, 9.004], [9.896, 7.071, 10.463], [2.318, 2.292, 9.982], [1.326, 1.652, 11.066], [4.816, 5.651, 11.815], [0.906, 6.186, 13.203], [8.029, 9.513, 7.483], [2.87, 5.351, 19.254], [9.501, 1.466, 25.138], [4.253, 9.299, 24.037], [0.754, 7.86, 25.562], [6.002, 1.464, 25.139], [7.669, 1.645, 18.907], [9.501, 6.715, 25.137], [6.286, 0.646, 19.987], [2.503, 8.183, 23.745], [7.75, 9.302, 24.041], [2.502, 6.712, 25.134], [4.005, 0.298, 18.266], [0.748, 5.42, 25.504], [0.752, 4.049, 24.036], [9.672, 7.31, 21.693], [7.747, 5.422, 25.511], [2.341, 1.586, 21.609], [0.521, 9.072, 21.994], [7.753, 2.614, 25.565], [5.632, 8.368, 19.814], [6.002, 2.935, 23.749], [4.249, 3.899, 21.971], [7.753, 7.864, 25.565], [4.251, 7.86, 25.563], [7.75, 4.052, 24.039], [1.073, 6.602, 21.317], [2.608, 4.87, 21.174], [5.818, 7.354, 21.521], [0.756, 3.968, 21.951], [2.502, 2.932, 23.744], [4.25, 2.611, 25.563], [4.52, 10.152, 20.045], [7.747, 0.173, 25.513], [9.49, 0.213, 23.554], [7.839, 6.494, 21.3], [2.415, 2.942, 20.24], [0.754, 2.611, 25.562], [2.497, 0.208, 23.552], [2.39, 8.247, 21.308], [3.398, 2.879, 13.494], [2.971, 8.306, 19.398], [7.458, 4.933, 19.969], [2.434, 10.355, 20.646], [3.809, 6.669, 21.437], [9.119, 0.357, 19.237], [0.752, 9.299, 24.037], [9.5, 8.187, 23.749], [5.997, 0.212, 23.553], [0.748, 0.17, 25.506], [4.252, 4.05, 24.036], [2.498, 5.458, 23.552], [9.615, 8.376, 20.074], [4.368, 1.25, 21.483], [6.002, 6.712, 25.138], [5.996, 5.461, 23.551], [6.103, 2.228, 21.526], [8.081, 1.439, 21.531], [7.924, 9.037, 21.979], [4.252, 0.169, 25.509], [9.002, 3.311, 19.57], [6.003, 8.185, 23.75], [4.327, 9.002, 21.944], [9.489, 5.462, 23.552], [9.559, 2.912, 21.451], [9.347, 10.259, 21.126], [9.501, 2.936, 23.749], [2.502, 1.463, 25.136], [4.214, 6.769, 18.933], [4.251, 5.418, 25.508], [4.679, 6.802, 17.097], [7.741, 3.89, 21.925], [0.27, 1.3, 21.441], [3.347, 5.736, 12.468], [3.02, 9.844, 11.511], [6.352, 3.167, 19.759], [8.21, 5.696, 18.362], [6.557, 6.474, 15.827], [8.132, 8.224, 18.267], [1.226, 7.681, 15.329], [7.105, 3.078, 15.114], [5.703, 5.849, 20.034], [5.518, 10.02, 16.561], [2.792, 4.54, 15.099], [6.02, 9.5, 12.862], [3.814, 2.99, 18.157], [3.016, 0.824, 14.661], [1.593, 10.238, 18.1], [8.788, 0.052, 15.371], [7.117, 1.402, 17.094], [10.286, 4.559, 17.65]]}, "structure_after_r2SCAN": {"cell_angstrom": [10.5, 10.5, 31.0], "elements": "Si O O O O O O Si O Si O O Si O Si Si O O O O O O O Si O Si Si Si O Si O O Si O Si O O O Si Si O O O O O O Si Si O O O O O O Si Si O O O O O Si Si O O O O Si O Si O Si O Hf Hf O Hf Hf Hf O O Hf Hf O O Hf Hf O Hf O O O O O O O Hf O Hf Hf O O O Hf O O O O O O Hf O O Hf O O O Hf O O O Hf O O O Hf O Hf O O O O O O O Hf Hf O Hf Hf O O O O O Tl O O Tl Tl Tl Tl O Tl Tl O Tl Tl Tl Tl O Tl", "tags": "000101010101000101100110101010011100000101101001111000110010110010111110122221212221221211212122211112212211221111111222222112211121212112212111111111111111111111", "positions_angstrom": [[4.192, 7.309, 6.557], [10.113, 2.678, 7.233], [5.676, 0.878, 5.435], [5.353, 4.143, 12.115], [7.445, 2.252, 6.94], [5.637, 6.807, 12.566], [2.158, 2.069, 6.711], [6.226, 8.185, 11.931], [2.629, 6.923, 6.329], [0.192, 2.426, 14.69], [1.363, 6.406, 8.658], [0.753, 4.958, 11.004], [7.486, 5.762, 8.891], [6.693, 7.176, 8.778], [5.198, 10.013, 6.254], [8.401, 0.326, 10.095], [8.448, 8.192, 6.69], [7.792, 7.843, 11.712], [2.566, 8.081, 13.473], [10.499, 6.681, 6.29], [5.989, 3.708, 5.567], [3.546, 2.917, 10.771], [1.917, 7.311, 11.013], [3.377, 1.341, 7.507], [9.572, 0.435, 11.22], [1.363, 6.176, 7.03], [10.402, 1.684, 11.885], [5.959, 2.256, 6.317], [7.44, 1.09, 13.566], [1.162, 3.162, 7.393], [6.44, 9.789, 7.275], [9.072, 5.574, 12.578], [0.839, 6.372, 10.201], [9.809, 3.17, 11.862], [8.837, 1.728, 7.538], [5.156, 6.067, 6.197], [8.263, 9.516, 9.093], [6.666, 4.734, 7.937], [5.213, 7.354, 9.395], [8.636, 6.494, 11.341], [4.788, 8.552, 5.651], [5.133, 1.44, 12.261], [4.775, 5.998, 10.2], [4.737, 2.256, 7.417], [7.028, 0.414, 10.916], [1.644, 3.34, 8.949], [6.424, 5.077, 6.343], [6.475, 0.55, 12.439], [0.257, 1.297, 13.444], [1.483, 2.226, 15.635], [7.706, 5.468, 10.444], [8.926, 6.031, 8.208], [8.643, 1.626, 9.145], [3.774, 10.405, 6.923], [4.33, 2.852, 12.204], [-0.032, 4.662, 12.512], [4.245, 7.67, 8.154], [7.83, 5.786, 5.842], [5.353, 8.485, 10.557], [1.404, 4.589, 6.706], [0.316, 3.903, 13.973], [2.178, 6.823, 12.573], [8.938, 6.659, 6.697], [8.978, 0.225, 6.925], [9.334, 2.281, 15.537], [2.813, 1.052, 9.004], [9.882, 7.06, 10.462], [2.306, 2.283, 9.981], [1.304, 1.629, 11.045], [4.804, 5.628, 11.795], [0.904, 6.07, 13.209], [8.029, 9.513, 7.483], [2.695, 4.914, 18.895], [9.292, 1.014, 24.787], [4.044, 8.847, 23.686], [0.545, 7.408, 25.21], [5.793, 1.012, 24.788], [7.478, 1.223, 18.594], [9.292, 6.263, 24.786], [6.082, 0.205, 19.64], [2.294, 7.73, 23.394], [7.542, 8.85, 23.689], [2.293, 6.26, 24.783], [3.809, -0.159, 17.913], [0.54, 4.967, 25.153], [0.543, 3.596, 23.684], [9.46, 6.872, 21.339], [7.538, 4.97, 25.16], [2.141, 1.159, 21.275], [0.311, 8.626, 21.642], [7.544, 2.162, 25.213], [5.427, 7.919, 19.472], [5.793, 2.482, 23.398], [4.014, 3.446, 21.622], [7.544, 7.411, 25.214], [4.042, 7.408, 25.212], [7.541, 3.6, 23.687], [0.86, 6.16, 20.959], [2.393, 4.436, 20.808], [5.598, 6.908, 21.187], [0.553, 3.511, 21.598], [2.293, 2.48, 23.392], [4.041, 2.159, 25.212], [4.314, 9.713, 19.696], [7.538, -0.28, 25.162], [9.281, -0.24, 23.202], [7.631, 6.049, 20.97], [2.208, 2.487, 19.875], [0.545, 2.158, 25.211], [2.288, -0.244, 23.201], [2.176, 7.807, 20.937], [3.388, 2.865, 13.486], [2.763, 7.864, 19.041], [7.238, 4.503, 19.638], [2.228, 9.924, 20.301], [3.586, 6.228, 21.09], [8.929, -0.068, 18.894], [0.543, 8.846, 23.685], [9.292, 7.734, 23.398], [5.788, -0.241, 23.202], [0.54, -0.283, 25.155], [4.043, 3.597, 23.685], [2.289, 5.006, 23.2], [9.405, 7.931, 19.717], [4.161, 0.804, 21.139], [5.793, 6.26, 24.786], [5.787, 5.009, 23.2], [5.898, 1.771, 21.188], [7.885, 0.989, 21.172], [7.742, 8.59, 21.634], [4.043, -0.283, 25.157], [8.796, 2.888, 19.236], [5.794, 7.733, 23.398], [4.124, 8.552, 21.594], [9.28, 5.01, 23.201], [9.354, 2.468, 21.111], [9.159, 9.814, 20.773], [9.292, 2.484, 23.398], [2.293, 1.01, 24.785], [4.036, 6.347, 18.585], [4.042, 4.966, 25.156], [4.54, 6.37, 16.761], [7.532, 3.438, 21.588], [0.069, 0.856, 21.102], [3.337, 5.68, 12.447], [2.962, 9.782, 11.552], [6.141, 2.728, 19.431], [7.977, 5.306, 18.051], [6.48, 6.17, 15.486], [7.895, 7.837, 17.933], [1.252, 7.537, 15.401], [7.03, 2.891, 15.102], [5.482, 5.398, 19.718], [5.344, 9.554, 16.206], [2.71, 4.508, 15.109], [6.008, 9.496, 12.835], [3.661, 2.591, 17.861], [2.992, 0.787, 14.599], [1.351, 10.051, 17.828], [8.733, -0.153, 15.231], [6.958, 1.019, 16.763], [10.136, 4.259, 17.393]]}, "run_times": ["melt and quench of 2 cells with the learned potential PET-MAD, 64 runs (162 atoms): 2,665 to 5,609 s each on 4 vCPUs (AMD EPYC, Intel Xeon).", "r²SCAN relaxation, 119 runs (162 atoms): 107 to 829 s each on 16 vCPUs (AMD EPYC, Intel Xeon).", "HSE06 single point, 4 runs (162 atoms): 426 to 900 s each on 16 vCPUs (AMD EPYC, Intel Xeon)."]}